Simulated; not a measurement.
{"title": "an adsorbed IrO₂ taking O from the terrace, and leaving as IrO₃, on Ir(111) with 9 O on the cell's terrace", "sort": "a metal adatom's uptake of a ligand, and its desorption", "process": "chemical etching, by neutral molecules or atoms in a vacuum, with no ions, light or solvent", "equation": "*IrO₂ + *O → IrO₃(g)", "notation": "A star marks an atom or group that is bound to the metal, and (g) one molecule in the gas. The adatom is written with every ligand that touches it, whether or not that also touches the terrace.", "surface": "Ir(111), with one Ir adatom as *IrO₂, and 9 further O on the terrace in each cell (8.8 per nm²). A learned potential relaxed 240 arrangements, and DFT 3 of the lowest that have just those ligands on the adatom, a further O near it and a whole terrace. The lowest that kept those ligands and the terrace in DFT began the search for paths. But the energies count from a form that r²SCAN+rVV10 puts about 0.16 eV lower. It came from a later check, which compared the minima that DFT had already met with any new ones that a learned potential proposed and DFT relaxed, with the further O at any distance. Another may be lower still.", "series": [{"series": "A metal's adatom takes a ligand from the terrace and desorbs (the element that it takes: O; the atoms of that element that it already has: 2; its other ligands, which are O atoms: 0; the atoms of that element on the cell's terrace: 9)", "what_changes": "the metal and its face", "here": "Ir on Ir(111)"}, {"series": "A metal's adatom takes a ligand from the terrace and desorbs (the metal and its face: Ir on Ir(111); the element that it takes: O; its other ligands, which are O atoms: 0; the atoms of that element on the cell's terrace: 9)", "what_changes": "the atoms of that element that it already has", "here": 2}, {"series": "A metal's adatom takes a ligand from the terrace and desorbs (the metal and its face: Ir on Ir(111); the element that it takes: O; the atoms of that element that it already has: 2; its other ligands, which are O atoms: 0)", "what_changes": "the atoms of that element on the cell's terrace", "here": 9}], "method": {"slab": "The slab was cut from the bulk crystal, with 4 atomic layers. The lowest 2 are held at the bulk's places. For this record DFT relaxed all but the 32 held atoms of the slab's 76 (Ir₆₅O₁₁), in a periodic cell of 10.84 by 10.84 Å at 120° (1.02 nm²) that is 22.5 Å high.", "dft": "Plane-wave PAW DFT, with a cutoff of 570 eV (around which the plane waves fade out), a 3×3 mesh of k-points shifted from Γ by 0.5 and 0.5 of a step, Gaussian smearing of 0.2 eV and a dipole correction. Each gas is one molecule in a box, at the same cutoff. Structures were converged on r²SCAN+rVV10's own forces, to 0.03 eV/Å unless a doubt says otherwise, by our optimiser, in which a learned potential only chooses the next point. Each energy is then a single point with a search for lower electronic states, magnetic ones included. The values in rev-vdW-DF2 and RPBE are such single points on r²SCAN+rVV10's structures, and not those methods' own minima or saddles. RPBE has no dispersion term, so can put a state that dispersion binds, as it does a large adsorbed molecule, far too high.", "search": "Paths were searched with the potential PET-MAD (PET-MAD-S 1.6, learned from r²SCAN without spin), with D3(BJ) added. From 8 choices of reacting atoms it relaxed 403 poses with the bonds half made, tried to climb from 55 of them to saddles, and drove the bonds from 40 other starts, and found 84 paths, repeats included. The choices were of these sorts: with O pulled along the terrace; with O pulled off the terrace. 9 of the lowest paths were then tried in DFT. The record gives the lowest, preferring those without side reactions. Each saddle has a negative curvature in DFT, and was followed down on both sides. A lower path, or another reaction altogether, may exist. Beside those counts, a second search from 76 new starts, with another learned potential, offered DFT three further paths. A further search with the first potential set a terrace's O down all around the group, and pulled it in from 5 places where it came to rest. That gave no path, or none that looked clearly better, for DFT to follow. The path leaves out a move of over 1 Å on the terrace. So a learned potential tried 267 hops, turns and uptakes, in search of a whole route, with any minima that the terrace's symmetry or an exchange of like atoms relates taken as one. DFT sized 1 route, by a few steps of relaxation at new minima, and across the proposed modes of new saddles.", "zero_point_terms": "They are harmonic, from the vibrations of 14 atoms at and around the reacting bonds, with all the others held.", "warnings": "The optimiser's points go through the program's interface for dynamics, which can warn of a trajectory's energy whenever the search jumps to an unrelated structure. A real change of electronic state at a given structure shows against its single point, and is then listed as a doubt."}, "known_errors": ["This sort of step hasn't been checked against measurements. In a related check of 14 measured bonds of H, O, Cl and I atoms to metals, r²SCAN+rVV10 overbound by a mean 12% (28% in the four with a halogen), where RPBE erred by 5%.", "In 25 such steps whose site and path were searched again, from other seeds and harder, the barrier moved by a mean 0.09 eV (16%). It fell by 0.1 to 0.2 eV in four, and rose by 0.1 to 0.5 eV in six. ", "Energies are electronic ones, extrapolated to no smearing, with no zero-point, thermal or entropy terms and no spin–orbit coupling. They hold for this slab and coverage, and the slab's size wasn't varied for this case.", "The adatom stands for one that a step edge, an ion or earlier etching has supplied, and the cost of making it isn't included. Real metals often etch through a thicker reacted layer, or as dimers and trimers, which weren't calculated.", "In tests on other adsorbates, a slab of six planes bound them more strongly than this one, by a mean 0.11 eV in r²SCAN+rVV10 (5% for CO)."], "doubts": ["The leaving molecule has an open shell, for which semilocal DFT without spin–orbit coupling is less sure. That bears only on the energies to the gas.", "Some of these results are doubtful; see the notes after them."], "reacting_bonds": {"mechanism_searched": "The adatom binds one more O, which may also stay bound to the terrace. The path ends at the adsorbed IrO₃, if that has a minimum, and the desorption is then given only as an energy.", "bonds_to_form": ["Ir65–O70"], "bonds_free_to_break_or_stay": ["Ir57–O70", "Ir58–O70", "Ir62–O70"]}, "outcome": "One saddle was found on the path. The step's largest rise is from the surface before the step to the products apart. The barrier counts from before a move of 1.5 Å to the path's start, whose own saddle wasn't located. At the path's end the new ligand is on 1 terrace atom.", "values": [{"quantity": "barrier", "definition": "The energy of the saddle less that of the surface before the step. The path itself starts 0.56 eV above the latter, and no saddle between those two was converged.", "eV": {"r²SCAN+rVV10": 0.98, "rev-vdW-DF2": 0.83, "RPBE": 0.81}, "agreement": "The slab's 2 methods with dispersion span 0.15 eV, or 15% of r²SCAN+rVV10's value.", "zero_point_term_to_add_eV": {"r²SCAN+rVV10": -0.02}}, {"quantity": "reverse barrier", "definition": "The energy of the saddle less that of the path's end.", "eV": {"r²SCAN+rVV10": 0.96, "rev-vdW-DF2": 0.92, "RPBE": 1.06}, "agreement": "The slab's 2 methods with dispersion span 0.04 eV, or 4% of r²SCAN+rVV10's value.", "zero_point_term_to_add_eV": {"r²SCAN+rVV10": -0.02}}, {"quantity": "largest rise", "definition": "Each method's own largest rise from one state to a later one, between the reactants and the products, among the states that it calculated. In r²SCAN+rVV10 it's from the surface before the step to the products apart.", "eV": {"r²SCAN+rVV10": 2.21, "rev-vdW-DF2": 1.68, "RPBE": 0.81}, "agreement": "The slab's 2 methods with dispersion span 0.53 eV, or 24% of r²SCAN+rVV10's value.", "zero_point_term_to_add_eV": {"r²SCAN+rVV10": -0.06}}, {"quantity": "reaction energy", "definition": "The energy of the products apart less that of the surface before the step. It's negative where the step releases energy. The surface after is the lowest of 4 relaxed forms.", "eV": {"r²SCAN+rVV10": 2.21, "rev-vdW-DF2": 1.59, "RPBE": 0.05}, "agreement": "The slab's 2 methods with dispersion agree on the sign, and span 0.62 eV, or 28% of r²SCAN+rVV10's value. RPBE, without dispersion, has the same sign as r²SCAN+rVV10.", "zero_point_term_to_add_eV": {"r²SCAN+rVV10": -0.06}}, {"quantity": "reaction energy before anything leaves", "definition": "The energy of the path's end less that of the surface before the step. The path's end may not be the adsorbed product's lowest form.", "eV": {"r²SCAN+rVV10": 0.03, "rev-vdW-DF2": -0.09, "RPBE": -0.25}, "agreement": "The slab's 2 methods with dispersion lie on both sides of zero, and span 0.12 eV.", "zero_point_term_to_add_eV": {"r²SCAN+rVV10": 0.0}}, {"quantity": "desorption energy of what leaves", "definition": "The energy of the products apart less that of the path's end. It includes the surface's relaxation afterwards, and no barrier to it was searched for. The path's end may not be the adsorbed product's lowest form.", "eV": {"r²SCAN+rVV10": 2.18, "rev-vdW-DF2": 1.68, "RPBE": 0.31}, "agreement": "The slab's 2 methods with dispersion agree on the sign, and span 0.50 eV, or 23% of r²SCAN+rVV10's value. RPBE, without dispersion, has the same sign as r²SCAN+rVV10.", "zero_point_term_to_add_eV": {"r²SCAN+rVV10": -0.06}}, {"quantity": "reaction energy to the lowest adsorbed product found", "definition": "The energy of the lowest adsorbed product of a separate search, to which no path was calculated, less that of the surface before the step. In it the adatom is on 3 terrace atoms, and has O at 1.70 Å (clear of the terrace), O at 1.83 Å (on 1 terrace atom) and O at 1.83 Å (on 1 terrace atom).", "eV": {"r²SCAN+rVV10": -0.28, "rev-vdW-DF2": -0.41, "RPBE": -0.57}, "agreement": "The slab's 2 methods with dispersion agree on the sign, and span 0.13 eV, or 46% of r²SCAN+rVV10's value. RPBE, without dispersion, has the same sign as r²SCAN+rVV10."}, {"quantity": "desorption energy from the lowest adsorbed product found", "definition": "The energy of the products apart less that of this adsorbed product. No barrier to it was searched for.", "eV": {"r²SCAN+rVV10": 2.49, "rev-vdW-DF2": 2.01, "RPBE": 0.63}, "agreement": "The slab's 2 methods with dispersion agree on the sign, and span 0.48 eV, or 19% of r²SCAN+rVV10's value. RPBE, without dispersion, has the same sign as r²SCAN+rVV10."}], "rate_constants": {"about": "log₁₀ of rates in s⁻¹ over one saddle at one site, by harmonic transition-state theory. Each takes its method's energies, and r²SCAN+rVV10's quantum vibrations of the atoms that the zero-point terms cover, with those under 50 cm⁻¹ raised to that. The spread is that of the methods with dispersion. It isn't the whole error, since tunnelling, other paths, anharmonic motion and the other atoms' entropy are left out. None is given where a barrier is too low for the theory, or from a molecule that the method binds by under 3kT. They haven't been checked against measurements, and aren't rates of growth or etching.", "tables": [{"of": "From the surface before the step over the saddle. The products lie above this saddle, so the whole step can be far slower.", "rates": [{"celsius": 25, "log10_per_second": {"r²SCAN+rVV10": -3.5, "rev-vdW-DF2": -0.9, "RPBE": -0.6}, "spread_in_decades": 2.6}, {"celsius": 250, "log10_per_second": {"r²SCAN+rVV10": 3.6, "rev-vdW-DF2": 5.1, "RPBE": 5.3}, "spread_in_decades": 1.5}, {"celsius": 600, "log10_per_second": {"r²SCAN+rVV10": 7.4, "rev-vdW-DF2": 8.2, "RPBE": 8.4}, "spread_in_decades": 0.8}]}, {"of": "Backwards from the path's end over the saddle.", "rates": [{"celsius": 25, "log10_per_second": {"r²SCAN+rVV10": -3.4, "rev-vdW-DF2": -2.8, "RPBE": -5.2}, "spread_in_decades": 0.6}, {"celsius": 250, "log10_per_second": {"r²SCAN+rVV10": 3.5, "rev-vdW-DF2": 3.8, "RPBE": 2.4}, "spread_in_decades": 0.3}, {"celsius": 600, "log10_per_second": {"r²SCAN+rVV10": 7.1, "rev-vdW-DF2": 7.3, "RPBE": 6.5}, "spread_in_decades": 0.2}]}]}, "notes": ["In the surface after the step the other adsorbed O atoms are in the lowest arrangement that was relaxed for this record, so the energies to the gas include their rearranging."], "states": {"about": "All of these are r²SCAN+rVV10's, unless a key names another method. An atom's number is its place in the cell, and a bonded neighbour is any atom within about 1.3 times the sum of the covalent radii, which at a saddle can be a mere contact. Energies count from the surface before the step, with any arriving gas far away. An imaginary wavenumber is from DFT's curvature along a direction that the optimiser's model gave, so its size is a lower limit. Atoms' moments are Hirshfeld's. Where a molecule has no bound empty level, its LUMO is a state of its box. A d band's centre is taken from 10 eV below the Fermi level to 5 eV above. The dipole is the whole cell's, and is positive where its positive end is on top.", "in_order": [{"state": "the surface before the step", "is": "a minimum", "energy_eV": 0.0, "lengths_Å": {"Ir65–O70": 4.23, "Ir57–O70": 2.02, "Ir58–O70": 2.0, "Ir62–O70": 2.05}, "bonded_neighbours_Å": {"Ir57": "O72 2.01, O70 2.02, 9 Ir at 2.65 to 2.76", "Ir58": "O70 2.00, O75 2.01, 9 Ir at 2.65 to 2.85", "Ir62": "O70 2.05, O71 2.05, 9 Ir at 2.63 to 2.85", "Ir65": "O66 1.69, O67 1.82, Ir52 2.54, Ir53 2.54, Ir56 2.84", "O70": "Ir58 2.00, Ir57 2.02, Ir62 2.05"}, "bader_charges_e": {"Ir57": 0.54, "Ir58": 0.52, "Ir62": 0.46, "Ir65": 1.11, "O70": -0.77}, "moments_muB": {"cell": 0.8, "Ir57": 0.0, "Ir58": 0.0, "Ir62": 0.0, "Ir65": 0.34, "O70": 0.0}, "work_function_eV": 6.33, "d_band_centres_from_the_fermi_level_eV": {"Ir57": -3.0, "Ir58": -2.84, "Ir62": -2.68, "Ir65": -2.82}, "dipole_e_Å": -0.4}, {"state": "the path's start", "is": "a minimum", "energy_eV": 0.56, "lengths_Å": {"Ir65–O70": 3.01, "Ir57–O70": 2.05, "Ir58–O70": 2.05, "Ir62–O70": 3.39}, "other_bonds_since_the_reactants": "Ir49–O68, Ir50–O68, Ir53–O70, Ir61–O76 and Ir62–O76 formed, and Ir49–O76, Ir54–O76, Ir55–O68 and Ir59–O68 parted"}, {"state": "the saddle", "is": "a saddle", "energy_eV": 0.98, "lengths_Å": {"Ir65–O70": 2.39, "Ir57–O70": 2.04, "Ir58–O70": 2.63, "Ir62–O70": 3.76}, "angles_deg": {"Ir57–O70–Ir65": 120, "Ir58–O70–Ir65": 137, "Ir62–O70–Ir65": 164}, "imaginary_wavenumber_per_cm": 202, "bonded_neighbours_Å": {"Ir57": "O72 2.01, O70 2.04, 9 Ir at 2.57 to 2.91", "Ir58": "O75 2.01, 9 Ir at 2.59 to 2.76", "Ir62": "O76 2.01, O71 2.03, 9 Ir at 2.68 to 2.81", "Ir65": "O66 1.69, O67 1.85, Ir52 2.53, Ir53 2.58, Ir56 2.86", "O70": "Ir53 2.00, Ir57 2.04"}, "bader_charges_e": {"Ir57": 0.53, "Ir58": 0.35, "Ir62": 0.48, "Ir65": 1.23, "O70": -0.76}, "work_function_eV": 6.29, "dipole_e_Å": -0.38, "other_bonds_since_the_reactants": "Ir49–O68, Ir50–O68, Ir53–O70, Ir61–O76 and Ir62–O76 formed, and Ir49–O76, Ir54–O76, Ir55–O68 and Ir59–O68 parted"}, {"state": "the path's end", "is": "a minimum", "energy_eV": 0.03, "lengths_Å": {"Ir65–O70": 1.83, "Ir57–O70": 3.48, "Ir58–O70": 3.44, "Ir62–O70": 5.2}, "bonded_neighbours_Å": {"Ir57": "O72 2.00, 9 Ir at 2.58 to 2.80", "Ir58": "O75 2.01, 9 Ir at 2.58 to 2.81", "Ir62": "O76 2.00, O71 2.04, 9 Ir at 2.66 to 2.83", "Ir65": "O66 1.70, O70 1.83, O67 1.83, Ir52 2.60, Ir56 3.03, Ir53 3.04", "O70": "Ir65 1.83, Ir53 2.02"}, "bader_charges_e": {"Ir57": 0.28, "Ir58": 0.29, "Ir62": 0.47, "Ir65": 1.57, "O70": -0.77}, "moments_muB": {"cell": 0.61, "Ir57": 0.0, "Ir58": -0.01, "Ir62": 0.0, "Ir65": 0.29, "O70": 0.06}, "work_function_eV": 6.26, "dipole_e_Å": -0.36, "other_bonds_since_the_reactants": "Ir49–O68, Ir50–O68, Ir53–O70, Ir61–O76 and Ir62–O76 formed, and Ir49–O76, Ir54–O76, Ir55–O68 and Ir59–O68 parted"}, {"state": "the surface after the step", "is": "a minimum", "bonded_neighbours_Å": {"Ir57": "O76 2.03, O69 2.03, 9 Ir at 2.63 to 2.87", "Ir58": "O69 2.00, 9 Ir at 2.63 to 2.80", "Ir62": "O74 2.03, O69 2.03, 9 Ir at 2.63 to 2.87"}, "bader_charges_e": {"Ir57": 0.51, "Ir58": 0.24, "Ir62": 0.51}, "work_function_eV": 6.12, "dipole_e_Å": -0.28}, {"state": "the leaving gas", "is": "a molecule of IrO₃", "lengths_Å": {"Ir65–O70": 1.71}, "bonded_neighbours_Å": {"Ir65": "O66 1.69, O70 1.71, O67 1.72", "O70": "Ir65 1.71"}, "bader_charges_e": {"Ir65": 1.86, "O70": -0.62}, "moments_muB": {"molecule": 1.0, "O67": 0.42, "Ir65": 0.39, "O70": 0.36, "O66": -0.18}, "homo_lumo_gap_eV": {"r²SCAN+rVV10": 1.11}}]}, "structures": {"about": "Positions in Å of the reacting groups and the atoms that hold them, with the vacuum along +z. The minima and saddles are r²SCAN+rVV10's. The slab is periodic in its plane, so two bonded atoms may be printed a cell apart.", "the path's start": "Ir52 1.34 3.90 12.58; Ir53 2.73 6.26 12.71; Ir56 4.09 3.88 12.62; Ir57 5.34 6.31 12.62; Ir58 4.05 8.54 12.61; Ir62 6.74 8.63 12.66; Ir65 2.33 4.71 14.73; O66 1.30 5.13 15.99; O67 4.01 3.98 14.64; O70 4.06 7.08 14.04", "the saddle": "Ir52 1.35 3.90 12.60; Ir53 2.73 6.32 12.64; Ir56 4.09 3.87 12.59; Ir57 5.30 6.35 12.67; Ir58 4.06 8.62 12.55; Ir62 6.73 8.61 12.68; Ir65 2.42 4.81 14.71; O66 1.32 5.01 15.97; O67 4.01 3.88 14.58; O70 3.96 6.56 14.20", "the path's end": "Ir52 1.37 3.93 12.62; Ir53 2.72 6.30 12.61; Ir56 4.08 3.89 12.60; Ir57 5.34 6.30 12.60; Ir58 4.06 8.54 12.59; Ir62 6.72 8.60 12.69; Ir65 2.30 4.45 14.99; O66 1.23 3.82 16.14; O67 3.96 3.78 14.60; O70 2.51 6.23 14.62"}, "notes_on_the_results": {"doubts": ["The path's start lies 0.56 eV above the surface before the step. No path up to it was converged, so a higher saddle may lie there.", "The program warned of the electronic state or energy of the lowest adsorbed product (unconfirmed state).", "The program warned of the electronic state or energy of the surface before the step (unconfirmed state).", "The program warned of the electronic state or energy of the path's start (unconfirmed state).", "The program warned of the electronic state or energy of the saddle (unconfirmed state).", "The program warned of the electronic state or energy of the path's end (unconfirmed state)."]}, "run_times": ["search for an adatom's site with the learned potential PET-MAD and D3(BJ), 2 runs (76 atoms): 532 to 643 s each on 16 vCPUs (AMD EPYC, Intel Xeon).", "r²SCAN+rVV10 relaxation, with the learned potential PET-MAD choosing the steps, 13 runs (72 to 76 atoms): 194 to 3,576 s each on 16 vCPUs (AMD EPYC, AMD EPYC 9755, Intel Xeon, Intel Xeon 6975P-C).", "r²SCAN+rVV10 single point, with a search for lower electronic states, 15 runs (72 to 76 atoms): 1,073 to 4,460 s each on 16 vCPUs (AMD EPYC, AMD EPYC 9755, Intel Xeon, Intel Xeon 6975P-C, Intel Xeon Platinum 8488C).", "r²SCAN+rVV10 relaxations of a molecule in the DFT code, from several shapes and spins (4 atoms): 1,653 s on 8 vCPUs (AMD EPYC).", "starts for a second search with the learned potential PET-MAD and D3(BJ), 2 runs (76 atoms): 224 to 347 s each on 8 vCPUs (AMD EPYC, Intel Xeon).", "searches for saddles and their ends with a learned potential, and not DFT, 7 runs (76 atoms): 31 to 98 s each on one shared H100.", "single points on a second search's paths with the learned potential PET-MAD and D3(BJ), 2 runs (76 atoms): 69 to 71 s each on 4 vCPUs (Intel Xeon).", "search for the step's paths with the learned potential PET-MAD and D3(BJ), 2 runs (76 atoms): 1,614 to 2,956 s each on 16 vCPUs (AMD EPYC, Intel Xeon).", "r²SCAN+rVV10 search for saddles and their ends in the DFT code, with the learned potential PET-MAD choosing the steps (76 atoms): 40,504 s on 16 vCPUs (Intel Xeon).", "relaxations with the learned potential PET-MAD and D3(BJ) (72 atoms): 273 s on 8 vCPUs (Intel Xeon).", "r²SCAN+rVV10 relaxation of a molecule in the DFT code, with the learned potential PET-MAD choosing the steps, 3 runs (4 atoms): 79 to 422 s each on 8 vCPUs (AMD EPYC, Intel Xeon).", "r²SCAN+rVV10 single point of a molecule in the DFT code, with a search for lower electronic states, 2 runs (4 atoms): 73 to 95 s each on 8 vCPUs (Intel Xeon, Intel Xeon Platinum 8488C).", "rev-vdW-DF2 single point of a molecule in the DFT code, with a search for lower electronic states (4 atoms): 48 s on 8 vCPUs (Intel Xeon 6975P-C).", "RPBE single point of a molecule in the DFT code, with a search for lower electronic states (4 atoms): 26 s on 8 vCPUs (Intel Xeon 6975P-C).", "rev-vdW-DF2 single point, with a search for lower electronic states, 2 runs (76 atoms): 620 to 780 s each on 16 vCPUs (AMD EPYC 9755).", "RPBE single point, with a search for lower electronic states, 2 runs (76 atoms): 801 to 842 s each on 16 vCPUs (AMD EPYC 9755).", "rev-vdW-DF2 single points on 3 structures in the DFT code, with a search for lower electronic states (76 atoms): 2,091 s on 16 vCPUs (AMD EPYC 9755).", "RPBE single points on 3 structures in the DFT code, with a search for lower electronic states (76 atoms): 2,129 s on 16 vCPUs (AMD EPYC 9755).", "r²SCAN+rVV10 force constants by finite differences in the DFT code, 4 runs (72 to 76 atoms): 3,936 to 10,939 s each on 16 vCPUs (AMD EPYC 9755, Intel Xeon 6975P-C, Intel Xeon Platinum 8488C).", "r²SCAN+rVV10 force constants by finite differences in the DFT code (4 atoms): 321 s on 8 vCPUs (Intel Xeon 6975P-C).", "search for paths from an adatom's other sides with the learned potential PET-MAD and D3(BJ) (76 atoms): 830 s on 16 vCPUs (AMD EPYC).", "relaxations with a learned potential, and not DFT (76 atoms): 1 s on one shared H100.", "r²SCAN+rVV10 rough relaxation of a proposed saddle across its mode in the DFT code, with the learned potential PET-MAD choosing the steps, 2 runs (76 atoms): 2,406 to 2,981 s each on 16 vCPUs (AMD EPYC 9755, Intel Xeon 6975P-C).", "r²SCAN+rVV10 rough relaxation of a proposed minimum in the DFT code, with the learned potential PET-MAD choosing the steps (76 atoms): 2,868 s on 16 vCPUs (AMD EPYC 9755)."]}